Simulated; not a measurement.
{"material": "amorphous SiO₂/largely crystalline HfO₂ with an oxide layer of 75% Nb and 25% La", "family": "dipole layers between amorphous silica and largely crystalline hafnia", "design": {"dopant": "Nb", "codopant": "La", "share": 25}, "added_cations_1e14_per_cm2": {"La": 1.81, "Nb": 5.44}, "method": "Learned potentials made this structure. NEP89 quenched the two films, and PET-MAD relaxed them, and then, with every mass set to 25 u, melted the middle of the stack at 5000 K, held it at 3200 K for 4.5 ps, cooled it to 1400 K in 9 ps and then to 100 K, and relaxed it. r²SCAN at 500 eV (PAW, Γ point, dipole correction) then relaxed it for up to 12 steps, towards 0.12 eV/Å. Atoms tagged 0 stayed where the potentials put them, and those tagged 2 moved as one body. The undoped stacks' and crystalline oxides' values were calculated beforehand in the DFT code, with the same PAW files. A threshold shift is the vacuum step of a blank, which is the same stack with a layer of HfO₂, less this stack's.", "check_against_measurements": "This method missed its check: for six elements, differences between mean shifts were 0.32 V off, where 0.25 was allowed and predicting no change gives 0.44. That supports a large change's direction, and not its size. The other quantities are unchecked. No measured shift was compared for Nb.", "limits": "There is no silicon channel, gate metal or fixed charge, and the layer was put at the interface by hand. The potentials have no explicit long-range electrostatics. PET-MAD's energies favour large dipoles more than r²SCAN's do, so it probably exaggerates differences between layers. The slab's free faces can set its gap. The melt's height is fixed by an assumed volume for each oxide, which the added thickness mostly repeats.", "note": "This is one small glass. Its step scatters from glass to glass by 0.6 to 1.2 V, depending on the layer, so only the mean of many is a prediction. A state's shares are as the DFT code divides it among the atoms, and another division would give other shares.", "zero_of_the_shifts": "The blank only adds HfO₂ to HfO₂, which should shift nothing, yet its vacuum step lies 0.26 ± 0.05 V from that of the stack with no layer, for an unknown cause. So the zero of these shifts is unsure by about that much, and those from the blank were mostly more negative than the measured ones. This layer's mean shift is negative from the blank and positive from the stack with no layer, so the calculation doesn't show which way it moves a threshold.", "threshold_shift_of_all_cells_V": {"mean": -0.256, "standard_error": 0.071, "cells": 127, "mean_from_the_stack_with_no_layer": 0.009}, "r2SCAN": {"vacuum_step_hafnia_less_silica_eV": -0.622, "slab_gap_eV": 2.702, "highest_filled_state_shares": {"Si": 0.0, "O": 0.95, "Hf": 0.05, "La": 0.0, "Nb": 0.0}, "lowest_empty_state_shares": {"Si": 0.0, "O": 0.3, "Hf": 0.06, "La": 0.01, "Nb": 0.63}, "threshold_shift_V": -1.173, "largest_force_left_eV_per_angstrom": 0.196, "dopants": {"La": {"effective_coordination_number": 6.14, "oxygen_bond_angstrom": 2.468, "share_of_its_oxygens_on_Si": 0.38, "share_of_its_oxygens_on_Hf": 0.38}, "Nb": {"effective_coordination_number": 4.94, "oxygen_bond_angstrom": 1.944, "share_of_its_oxygens_on_Si": 0.15, "share_of_its_oxygens_on_Hf": 0.69}}, "Si_O_Si_bridges": 45, "oxygens_on_one_Si": 7, "O_O_bonds": 0}, "structure_from_the_learned_potentials": {"cell_angstrom": [10.5, 10.5, 30.0], "elements": "Si O O Si O O Si O O O O O O O O O O O Si Si O Si O O O O Si Si O O Si O O Si Si O Si O Si Si O O O O Si Si O O O O O O O Si Si O O O Si Si Si O O Si O O O Si O O O Si O O O O Hf O O O O Hf O O O O Hf O O O O O O Hf O Hf O O Hf O O O O Hf Hf Hf Hf Hf O Hf Hf Hf Hf O Hf Hf Hf O Hf O O O O Hf O Hf O O O O O O O O O O Hf O O Hf O Hf O O O La O O O La Nb O O O Nb O O O Nb O O Nb O O Nb O O Nb O O", "tags": "00100110100011011001000010011011101100100111100001101101110010010111010111121121111211222212122221221222112121112122112211122111221212221122211211111111111111111111111111", "positions_angstrom": [[9.808, 4.388, 6.268], [6.827, 3.411, 8.062], [9.574, 6.843, 12.352], [0.954, 9.727, 6.716], [6.502, 7.398, 5.72], [4.737, 6.588, 10.199], [2.979, 4.484, 9.354], [2.878, 5.903, 8.624], [8.717, 7.678, 10.031], [0.759, 0.532, 5.73], [5.803, 4.938, 6.272], [9.678, 7.114, 7.724], [5.575, 5.781, 12.367], [5.089, 0.467, 12.545], [9.866, 4.404, 7.883], [3.074, 8.391, 9.465], [8.803, 9.527, 12.164], [4.779, 7.23, 7.557], [6.358, 0.833, 6.704], [8.069, 10.197, 10.919], [8.28, 4.0, 5.874], [10.03, 7.358, 6.16], [0.396, 3.266, 5.775], [7.738, 0.859, 7.602], [6.52, 4.175, 10.569], [0.888, 8.255, 6.034], [6.811, 3.658, 6.466], [10.063, 7.117, 10.841], [2.685, 9.976, 11.573], [4.859, 0.7, 7.42], [0.025, 4.312, 9.369], [3.248, 7.479, 12.012], [1.653, 1.494, 18.377], [3.263, 0.778, 7.854], [5.826, 3.296, 9.375], [3.21, 4.753, 10.95], [3.914, 7.117, 8.9], [10.159, 9.804, 7.738], [5.98, 0.777, 11.246], [6.037, 6.415, 6.915], [4.265, 3.652, 8.881], [1.27, 0.94, 15.922], [5.663, 1.812, 10.046], [1.555, 3.763, 9.186], [4.077, 6.004, 11.69], [0.844, 1.93, 6.58], [7.196, 6.24, 8.073], [6.655, 10.052, 5.722], [10.175, 5.834, 5.594], [0.95, 1.339, 11.088], [0.019, 5.784, 10.055], [2.39, 1.992, 7.143], [0.842, 8.124, 10.872], [2.526, 1.023, 10.955], [7.415, 8.677, 6.117], [6.518, 9.848, 10.523], [9.892, 3.351, 10.538], [3.095, 0.903, 9.452], [9.21, 0.554, 8.249], [8.287, 7.394, 8.492], [0.184, 2.61, 11.78], [6.299, 2.237, 5.859], [8.869, 8.301, 5.472], [2.419, 8.482, 10.952], [10.222, 1.77, 7.78], [1.262, 3.58, 12.529], [7.546, 1.12, 11.725], [6.501, 4.458, 12.186], [7.6, 8.695, 7.759], [9.053, 0.239, 9.796], [2.43, 9.941, 7.384], [2.891, 3.539, 12.707], [6.217, 0.404, 20.876], [9.738, 2.06, 12.959], [6.226, 5.719, 20.693], [6.183, 9.16, 24.516], [3.177, 1.082, 16.963], [2.576, 0.206, 20.814], [2.685, 9.163, 24.518], [10.4, 7.886, 16.828], [4.785, 8.368, 20.102], [8.692, 0.515, 13.518], [8.248, 4.822, 18.656], [4.43, 6.757, 22.514], [9.709, 5.46, 20.892], [3.367, 3.087, 17.131], [4.428, 2.76, 24.09], [9.681, 6.721, 24.475], [0.932, 9.482, 22.705], [2.682, 3.908, 24.528], [3.522, 2.874, 14.118], [6.179, 1.467, 24.461], [4.272, 0.52, 15.27], [2.682, 0.097, 22.985], [0.924, 1.512, 22.505], [6.184, 0.098, 22.988], [4.428, 1.507, 22.504], [0.777, 5.604, 18.655], [9.683, 0.102, 22.991], [9.683, 9.165, 24.523], [2.237, 7.813, 19.339], [4.433, 9.48, 22.699], [7.932, 1.511, 22.509], [4.433, 8.014, 24.095], [0.995, 1.455, 20.368], [7.967, 1.16, 20.131], [0.929, 2.76, 24.095], [0.012, 5.728, 16.659], [6.176, 3.908, 24.518], [0.868, 6.656, 20.381], [8.094, 6.246, 20.044], [6.615, 6.875, 16.392], [7.934, 8.014, 24.095], [3.661, 5.522, 18.638], [6.18, 5.348, 22.994], [2.68, 5.349, 23.0], [2.208, 4.062, 18.544], [6.988, 2.518, 18.782], [0.932, 8.016, 24.1], [9.68, 1.469, 24.466], [4.361, 0.464, 18.396], [0.101, 5.828, 14.662], [6.99, 0.8, 14.444], [9.682, 5.351, 23.001], [7.935, 6.76, 22.513], [9.115, 8.844, 18.314], [9.733, 0.395, 20.879], [8.541, 5.42, 16.099], [7.932, 4.234, 22.708], [7.936, 9.482, 22.702], [8.747, 2.542, 16.594], [2.682, 6.721, 24.471], [2.61, 5.72, 20.956], [2.678, 1.466, 24.456], [0.931, 4.235, 22.713], [6.185, 6.718, 24.466], [4.386, 6.486, 20.317], [10.118, 10.398, 17.443], [4.427, 4.231, 22.703], [7.93, 2.762, 24.095], [9.679, 3.911, 24.527], [4.46, 10.275, 20.184], [9.645, 7.818, 19.916], [0.928, 6.762, 22.517], [5.119, 7.105, 15.028], [4.122, 8.976, 13.965], [9.728, 9.901, 14.788], [1.822, 3.229, 20.258], [5.904, 3.143, 12.926], [4.026, 4.82, 15.503], [5.415, 1.853, 14.343], [7.677, 7.431, 18.139], [1.86, 8.924, 14.449], [7.834, 7.432, 14.745], [0.745, 9.505, 15.768], [6.057, 5.074, 16.946], [9.783, 2.094, 19.084], [2.546, 9.3, 16.968], [10.409, 1.858, 17.311], [7.886, 4.798, 13.0], [0.673, 3.716, 17.015], [3.036, 7.577, 17.629], [3.28, 2.262, 11.678], [7.857, 10.208, 18.886], [7.394, 3.671, 17.422], [4.862, 7.603, 17.494], [5.931, 2.876, 15.774], [8.884, 6.123, 13.969], [2.24, 6.31, 16.462], [3.373, 5.106, 13.148]]}, "structure_after_r2SCAN": {"cell_angstrom": [10.5, 10.5, 30.0], "elements": "Si O O Si O O Si O O O O O O O O O O O Si Si O Si O O O O Si Si O O Si O O Si Si O Si O Si Si O O O O Si Si O O O O O O O Si Si O O O Si Si Si O O Si O O O Si O O O Si O O O O Hf O O O O Hf O O O O Hf O O O O O O Hf O Hf O O Hf O O O O Hf Hf Hf Hf Hf O Hf Hf Hf Hf O Hf Hf Hf O Hf O O O O Hf O Hf O O O O O O O O O O Hf O O Hf O Hf O O O La O O O La Nb O O O Nb O O O Nb O O Nb O O Nb O O Nb O O", "tags": "00100110100011011001000010011011101100100111100001101101110010010111010111121121111211222212122221221222112121112122112211122111221212221122211211111111111111111111111111", "positions_angstrom": [[9.808, 4.388, 6.268], [6.827, 3.411, 8.062], [9.516, 6.939, 12.273], [0.954, 9.727, 6.716], [6.502, 7.398, 5.72], [4.7, 6.628, 10.231], [2.982, 4.479, 9.351], [2.878, 5.903, 8.624], [8.698, 7.713, 10.01], [0.759, 0.532, 5.73], [5.803, 4.938, 6.272], [9.678, 7.114, 7.724], [5.454, 5.793, 12.448], [5.022, 0.602, 12.482], [9.866, 4.404, 7.883], [3.072, 8.416, 9.403], [8.792, 9.637, 12.234], [4.779, 7.23, 7.557], [6.358, 0.833, 6.704], [8.066, 10.255, 10.954], [8.28, 4.0, 5.874], [10.03, 7.358, 6.16], [0.396, 3.266, 5.775], [7.738, 0.859, 7.602], [6.48, 4.345, 10.472], [0.888, 8.255, 6.034], [6.811, 3.658, 6.466], [10.054, 7.164, 10.796], [2.605, 10.062, 11.492], [4.859, 0.7, 7.42], [0.01, 4.349, 9.367], [3.191, 7.628, 11.946], [1.676, 2.059, 18.176], [3.263, 0.778, 7.854], [5.83, 3.35, 9.36], [3.265, 4.74, 10.964], [3.914, 7.117, 8.9], [10.159, 9.804, 7.738], [5.972, 0.853, 11.222], [6.037, 6.415, 6.915], [4.265, 3.652, 8.881], [1.203, 1.256, 15.744], [5.684, 1.872, 10.012], [1.545, 3.782, 9.22], [3.996, 6.137, 11.723], [0.844, 1.93, 6.58], [7.196, 6.24, 8.073], [6.655, 10.052, 5.722], [10.175, 5.834, 5.594], [0.862, 1.409, 11.041], [0.038, 5.824, 10.035], [2.39, 1.992, 7.143], [0.804, 8.204, 10.758], [2.439, 1.112, 10.898], [7.415, 8.677, 6.117], [6.515, 9.905, 10.547], [9.808, 3.398, 10.489], [3.075, 0.941, 9.431], [9.21, 0.554, 8.249], [8.287, 7.394, 8.492], [0.112, 2.689, 11.738], [6.299, 2.237, 5.859], [8.869, 8.301, 5.472], [2.369, 8.568, 10.86], [10.222, 1.77, 7.78], [1.184, 3.719, 12.403], [7.534, 1.203, 11.697], [6.492, 4.578, 12.09], [7.6, 8.695, 7.759], [9.046, 0.236, 9.797], [2.43, 9.941, 7.384], [2.818, 3.755, 12.507], [6.142, 0.908, 20.59], [9.71, 2.171, 12.959], [6.161, 6.192, 20.41], [6.082, 9.686, 24.254], [3.094, 1.494, 16.772], [2.471, 0.692, 20.569], [2.583, 9.689, 24.256], [10.399, 8.191, 16.72], [4.678, 8.855, 19.972], [8.628, 0.661, 13.546], [8.252, 5.315, 18.256], [4.328, 7.283, 22.252], [9.608, 5.905, 20.616], [3.403, 3.467, 16.864], [4.326, 3.285, 23.828], [9.58, 7.247, 24.213], [0.83, 10.008, 22.443], [2.58, 4.434, 24.266], [3.58, 3.17, 13.885], [6.078, 1.992, 24.199], [4.187, 0.893, 15.124], [2.58, 0.623, 22.723], [0.822, 2.038, 22.243], [6.082, 0.624, 22.726], [4.326, 2.033, 22.243], [0.762, 5.934, 18.446], [9.581, 0.627, 22.729], [9.582, 9.691, 24.261], [2.101, 8.235, 18.994], [4.331, 10.006, 22.437], [7.83, 2.037, 22.247], [4.332, 8.539, 23.833], [0.906, 1.931, 20.134], [7.883, 1.648, 19.844], [0.828, 3.285, 23.833], [0.007, 5.985, 16.486], [6.075, 4.434, 24.256], [0.768, 7.061, 20.135], [8.012, 6.666, 19.705], [6.335, 7.475, 16.258], [7.833, 8.54, 23.834], [3.582, 5.891, 18.413], [6.078, 5.874, 22.732], [2.579, 5.875, 22.739], [2.169, 4.382, 18.312], [7.024, 3.031, 18.443], [0.831, 8.542, 23.838], [9.578, 1.995, 24.204], [4.253, 0.788, 18.153], [0.073, 6.36, 14.531], [6.891, 0.962, 14.397], [9.58, 5.877, 22.74], [7.833, 7.286, 22.251], [9.059, 9.293, 18.106], [9.629, 0.887, 20.62], [8.717, 5.252, 15.732], [7.831, 4.76, 22.446], [7.834, 10.008, 22.441], [8.719, 2.69, 16.317], [2.58, 7.246, 24.209], [2.538, 6.253, 20.704], [2.576, 1.992, 24.194], [0.829, 4.761, 22.451], [6.083, 7.244, 24.204], [4.331, 6.963, 20.058], [10.375, 10.724, 17.538], [4.326, 4.757, 22.441], [7.828, 3.288, 23.833], [9.578, 4.436, 24.265], [4.366, 10.741, 19.992], [9.557, 8.245, 19.674], [0.826, 7.288, 22.255], [4.806, 7.654, 14.944], [3.732, 9.381, 13.872], [9.414, 10.244, 15.091], [1.742, 3.71, 20.079], [5.952, 3.185, 12.708], [4.033, 5.132, 15.255], [5.415, 2.103, 14.22], [7.583, 7.894, 17.89], [1.405, 9.331, 14.105], [7.712, 7.545, 14.69], [0.639, 9.782, 15.681], [6.121, 5.591, 16.533], [9.747, 2.567, 18.822], [2.563, 9.498, 16.494], [10.366, 2.195, 17.068], [7.87, 4.928, 12.859], [0.664, 4.025, 16.761], [2.922, 7.815, 17.376], [3.176, 2.347, 11.601], [7.821, 10.715, 18.573], [7.433, 4.084, 17.0], [4.762, 7.987, 17.533], [5.987, 3.274, 15.549], [8.815, 6.268, 13.914], [2.177, 6.481, 16.221], [3.107, 5.392, 13.054]]}, "run_times": ["melt and quench of 2 cells with the learned potential PET-MAD, 64 runs (170 atoms): 2,543 to 5,488 s each on 4 vCPUs (AMD EPYC, Intel Xeon).", "r²SCAN relaxation, 128 runs (170 atoms): 110 to 845 s each on 16 vCPUs (AMD EPYC, Intel Xeon).", "HSE06 single point, 4 runs (170 atoms): 463 to 545 s each on 16 vCPUs (AMD EPYC)."]}